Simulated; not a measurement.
{"material": "amorphous SiO₂/largely crystalline HfO₂ with an oxide layer of Th, at 3.6×10¹⁴ cations/cm²", "family": "thinner and thicker dipole layers between amorphous silica and largely crystalline hafnia", "design": {"dopant": "Th", "codopant": null, "share": 50, "cations": 4}, "added_cations_1e14_per_cm2": {"Th": 3.63}, "method": "Learned potentials made this structure. NEP89 quenched the two films, and PET-MAD relaxed them, and then, with every mass set to 25 u, melted the middle of the stack at 5000 K, held it at 3200 K for 4.5 ps, cooled it to 1400 K in 9 ps and then to 100 K, and relaxed it. r²SCAN at 500 eV (PAW, Γ point, dipole correction) then relaxed it for up to 12 steps, towards 0.12 eV/Å. Atoms tagged 0 stayed where the potentials put them, and those tagged 2 moved as one body. The undoped stacks' and crystalline oxides' values were calculated beforehand in the DFT code, with the same PAW files. A threshold shift is the vacuum step of a blank, which is the same stack with a layer of HfO₂, less this stack's. The blank's layer has as many cations as this one. What HSE06 adds to the blank is taken from a blank with eight. No cell was tested for whether bonds still join the silica to the hafnia.", "check_against_measurements": "At this dose the method failed its check. With La, Al and Y, mean shifts from the blank were 0.165 V off, where predicting no shift gives 0.166, though the three came out in the measured order. From the stack with no layer, which wasn't the check's zero, they were 0.05 V off. The measured values were interpolated or scaled from other doses, and the other elements and quantities are unchecked at this one. No measured shift was compared for Th.", "limits": "There is no silicon channel, gate metal or fixed charge, and the layer was put at the interface by hand. The potentials have no explicit long-range electrostatics. PET-MAD's energies favour large dipoles more than r²SCAN's do, so it probably exaggerates differences between layers. The slab's free faces can set its gap. The melt's height is fixed by an assumed volume for each oxide, which the added thickness mostly repeats.", "note": "This is one small glass. Its step scatters from glass to glass by 0.6 to 1.2 V, depending on the layer, so only the mean of many is a prediction. A state's shares are as the DFT code divides it among the atoms, and another division would give other shares.", "zero_of_the_shifts": "The blank only adds HfO₂ to HfO₂, which should shift nothing, yet its vacuum step lies 0.21 ± 0.05 V from that of the stack with no layer, for an unknown cause. So the zero of these shifts is unsure by about that much, and those from the blank were mostly more negative than the measured ones.", "threshold_shift_of_all_cells_V": {"mean": -0.391, "standard_error": 0.071, "cells": 128, "mean_from_the_stack_with_no_layer": -0.178}, "r2SCAN": {"vacuum_step_hafnia_less_silica_eV": -1.941, "slab_gap_eV": 4.328, "highest_filled_state_shares": {"Si": 0.03, "O": 0.95, "Hf": 0.0, "Th": 0.01}, "lowest_empty_state_shares": {"Si": 0.0, "O": 0.39, "Hf": 0.6, "Th": 0.01}, "threshold_shift_V": 0.339, "largest_force_left_eV_per_angstrom": 0.043, "dopants": {"Th": {"effective_coordination_number": 5.54, "oxygen_bond_angstrom": 2.336, "share_of_its_oxygens_on_Si": 0.56, "share_of_its_oxygens_on_Hf": 0.64}}, "Si_O_Si_bridges": 39, "oxygens_on_one_Si": 18, "O_O_bonds": 0}, "structure_from_the_learned_potentials": {"cell_angstrom": [10.5, 10.5, 28.0], "elements": "Si Si O O Si O O Si O Si Si Si O O O O Si Si O O O O Si O O O O O Si O Si O O O O O Si O Si O Si O O O O O O O O O Si O Si Si Si Si O Si O O O O O Si Si O O O O O O Si O O O O O O Hf O O O O O Hf O O Hf O Hf O O Hf O O O Hf Hf O Hf Hf O O Hf O O O O Hf Hf O Hf Hf Hf O O O O Hf O O O O O O O Hf O Hf Hf O O Hf O O O O Hf Hf Hf O Hf O O O O O O Th Th O O Th O O Th", "tags": "100111101110010111010010101001011010100111000111111010001110000100111010112212212112222221111121121222211212222121211112221111112122212121211122111111111111", "positions_angstrom": [[7.235, 2.416, 11.548], [10.06, 7.42, 6.178], [2.42, 7.739, 7.316], [3.983, 7.62, 9.429], [7.907, 5.783, 15.899], [0.57, 3.685, 9.221], [6.312, 6.054, 9.661], [6.4, 3.985, 6.724], [10.023, 0.833, 14.796], [0.962, 4.546, 13.0], [4.968, 1.582, 13.486], [7.18, 6.887, 5.871], [9.618, 8.591, 7.229], [4.843, 2.594, 14.698], [2.889, 2.609, 8.24], [0.6, 9.187, 9.372], [1.942, 1.49, 13.531], [7.406, 4.828, 9.464], [6.654, 5.325, 5.781], [0.564, 8.245, 14.599], [2.307, 5.9, 5.52], [6.117, 7.909, 5.141], [3.643, 6.34, 13.0], [0.992, 3.598, 6.714], [0.127, 4.584, 11.63], [8.722, 7.001, 5.312], [0.651, 6.473, 9.893], [6.251, 1.048, 8.288], [8.091, 9.01, 7.594], [8.298, 9.566, 13.455], [3.432, 8.661, 8.166], [5.791, 2.175, 12.254], [2.22, 0.517, 10.431], [0.709, 1.144, 8.162], [7.057, 3.682, 10.556], [4.889, 4.062, 7.294], [10.481, 4.98, 10.061], [2.571, 5.163, 7.995], [4.986, 8.916, 5.766], [2.139, 8.213, 11.211], [1.488, 0.024, 9.093], [10.113, 8.306, 11.662], [0.806, 8.001, 5.274], [0.138, 6.085, 6.938], [6.625, 2.439, 6.143], [3.438, 1.416, 12.866], [5.376, 10.085, 10.38], [4.554, 6.446, 11.666], [1.267, 0.188, 12.846], [8.923, 5.275, 9.748], [0.692, 1.009, 15.951], [2.778, 10.134, 8.159], [0.701, 7.99, 10.506], [1.266, 2.675, 8.049], [3.678, 4.028, 8.36], [6.469, 0.862, 6.663], [8.217, 2.524, 17.132], [4.728, 6.242, 10.051], [5.336, 10.482, 13.718], [7.447, 4.266, 7.923], [7.717, 10.283, 6.607], [4.834, 8.659, 7.372], [3.55, 8.438, 5.079], [6.683, 0.162, 9.613], [1.484, 5.181, 6.769], [7.299, 7.582, 7.357], [4.158, 4.716, 9.762], [7.725, 9.506, 9.092], [8.493, 7.008, 15.073], [5.354, 0.035, 5.738], [1.272, 2.944, 13.293], [2.321, 7.546, 5.701], [0.317, 2.535, 16.536], [3.199, 9.01, 16.774], [3.646, 4.394, 22.87], [6.091, 7.888, 22.917], [9.249, 5.079, 16.583], [6.411, 6.136, 21.105], [7.528, 0.888, 21.385], [5.838, 8.308, 15.692], [3.69, 6.133, 20.909], [2.085, 1.181, 15.124], [4.176, 6.329, 16.854], [8.945, 9.636, 20.908], [7.528, 4.387, 21.391], [8.899, 7.888, 22.866], [3.645, 0.889, 22.86], [2.279, 7.885, 21.387], [6.086, 0.883, 22.91], [10.49, 6.738, 15.684], [4.992, 7.771, 18.978], [2.415, 7.884, 19.259], [10.252, 9.415, 13.277], [7.778, 0.953, 19.215], [8.892, 0.89, 22.862], [2.968, 3.271, 17.011], [3.94, 7.758, 15.503], [10.193, 6.136, 22.494], [7.842, 9.652, 16.927], [2.279, 4.387, 21.391], [4.944, 9.634, 22.489], [6.41, 2.638, 21.103], [1.165, 9.636, 21.107], [9.18, 2.667, 18.885], [10.403, 1.14, 19.081], [6.09, 4.383, 22.921], [3.448, 7.92, 13.51], [8.938, 2.641, 20.909], [4.942, 6.134, 22.497], [2.276, 0.888, 21.39], [3.689, 2.644, 20.911], [1.234, 4.176, 17.416], [7.531, 7.886, 21.391], [3.819, 2.77, 18.797], [1.16, 6.135, 21.1], [7.139, 6.263, 17.268], [4.358, 5.792, 14.358], [4.874, 4.557, 18.609], [6.975, 9.796, 14.773], [8.897, 4.394, 22.867], [3.692, 9.634, 20.905], [1.159, 2.636, 21.1], [5.492, 10.04, 18.022], [2.942, 0.886, 19.128], [7.794, 4.334, 19.305], [2.392, 4.425, 19.203], [3.616, 9.504, 18.674], [7.538, 1.112, 10.63], [10.192, 9.635, 22.496], [3.716, 6.189, 18.826], [0.841, 7.884, 22.917], [0.835, 0.888, 22.919], [4.941, 2.636, 22.496], [7.887, 7.857, 19.217], [0.84, 4.384, 22.917], [5.311, 2.259, 17.576], [3.648, 7.887, 22.859], [6.505, 8.232, 17.762], [10.19, 2.637, 22.494], [8.834, 5.94, 18.709], [8.299, 2.63, 12.756], [6.835, 1.037, 17.436], [6.415, 9.635, 21.097], [8.938, 6.138, 20.908], [0.068, 5.011, 14.276], [9.992, 7.399, 17.618], [0.608, 10.281, 16.95], [2.304, 5.445, 12.801], [3.58, 9.731, 11.644], [4.955, 4.245, 16.099], [10.305, 4.413, 18.831], [7.123, 4.587, 15.16], [8.857, 2.842, 14.875], [1.596, 5.845, 16.535], [7.138, 1.17, 15.335], [9.788, 9.628, 18.591]]}, "structure_after_r2SCAN": {"cell_angstrom": [10.5, 10.5, 28.0], "elements": "Si Si O O Si O O Si O Si Si Si O O O O Si Si O O O O Si O O O O O Si O Si O O O O O Si O Si O Si O O O O O O O O O Si O Si Si Si Si O Si O O O O O Si Si O O O O O O Si O O O O O O Hf O O O O O Hf O O Hf O Hf O O Hf O O O Hf Hf O Hf Hf O O Hf O O O O Hf Hf O Hf Hf Hf O O O O Hf O O O O O O O Hf O Hf Hf O O Hf O O O O Hf Hf Hf O Hf O O O O O O Th Th O O Th O O Th", "tags": "100111101110010111010010101001011010100111000111111010001110000100111010112212212112222221111121121222211212222121211112221111112122212121211122111111111111", "positions_angstrom": [[7.174, 2.441, 11.516], [10.06, 7.42, 6.178], [2.42, 7.739, 7.316], [3.967, 7.618, 9.422], [7.783, 5.914, 15.863], [0.558, 3.697, 9.212], [6.285, 6.069, 9.652], [6.4, 3.985, 6.724], [9.918, 0.955, 14.765], [0.873, 4.635, 12.981], [4.904, 1.637, 13.45], [7.18, 6.887, 5.871], [9.618, 8.591, 7.229], [4.808, 2.679, 14.642], [2.889, 2.609, 8.24], [0.586, 9.194, 9.348], [1.863, 1.571, 13.486], [7.387, 4.853, 9.451], [6.654, 5.325, 5.781], [0.462, 8.348, 14.551], [2.307, 5.9, 5.52], [6.117, 7.909, 5.141], [3.549, 6.428, 12.968], [0.992, 3.598, 6.714], [0.061, 4.607, 11.603], [8.722, 7.001, 5.312], [0.641, 6.487, 9.875], [6.251, 1.048, 8.288], [8.091, 9.01, 7.594], [8.221, 9.646, 13.406], [3.432, 8.661, 8.166], [5.708, 2.198, 12.183], [2.196, 0.534, 10.418], [0.709, 1.144, 8.162], [7.021, 3.708, 10.533], [4.889, 4.062, 7.294], [10.455, 5.001, 10.031], [2.571, 5.163, 7.995], [4.986, 8.916, 5.766], [2.124, 8.242, 11.182], [1.479, 0.025, 9.083], [10.089, 8.326, 11.629], [0.806, 8.001, 5.274], [0.138, 6.085, 6.938], [6.625, 2.439, 6.143], [3.369, 1.452, 12.848], [5.39, 10.07, 10.354], [4.504, 6.453, 11.662], [1.134, 0.31, 12.79], [8.901, 5.313, 9.716], [0.592, 1.119, 15.905], [2.778, 10.134, 8.159], [0.688, 8.002, 10.484], [1.266, 2.675, 8.049], [3.678, 4.028, 8.36], [6.469, 0.862, 6.663], [8.1, 2.648, 17.097], [4.702, 6.246, 10.044], [5.288, 10.549, 13.705], [7.447, 4.266, 7.923], [7.717, 10.283, 6.607], [4.834, 8.659, 7.372], [3.55, 8.438, 5.079], [6.694, 0.163, 9.605], [1.484, 5.181, 6.769], [7.299, 7.582, 7.357], [4.143, 4.712, 9.767], [7.743, 9.512, 9.093], [8.365, 7.156, 15.05], [5.354, 0.035, 5.738], [1.269, 3.061, 13.294], [2.321, 7.546, 5.701], [0.232, 2.645, 16.497], [3.121, 9.118, 16.747], [3.542, 4.528, 22.839], [5.988, 8.023, 22.887], [9.122, 5.203, 16.532], [6.307, 6.271, 21.075], [7.424, 1.023, 21.355], [5.731, 8.414, 15.68], [3.587, 6.268, 20.879], [1.992, 1.255, 15.082], [4.082, 6.44, 16.83], [8.841, 9.77, 20.878], [7.425, 4.522, 21.361], [8.795, 8.023, 22.836], [3.541, 1.024, 22.83], [2.176, 8.02, 21.357], [5.983, 1.018, 22.88], [10.374, 6.85, 15.637], [4.875, 7.9, 18.966], [2.297, 8.022, 19.233], [10.166, 9.499, 13.195], [7.647, 1.109, 19.189], [8.789, 1.025, 22.831], [2.879, 3.402, 16.971], [3.839, 7.861, 15.475], [10.089, 6.27, 22.464], [7.75, 9.754, 16.925], [2.176, 4.522, 21.361], [4.841, 9.768, 22.458], [6.306, 2.773, 21.073], [1.061, 9.771, 21.077], [9.065, 2.781, 18.852], [10.286, 1.261, 19.048], [5.986, 4.518, 22.89], [3.402, 8.016, 13.466], [8.835, 2.776, 20.879], [4.838, 6.269, 22.466], [2.173, 1.023, 21.359], [3.586, 2.779, 20.88], [1.132, 4.291, 17.372], [7.428, 8.02, 21.36], [3.714, 2.9, 18.768], [1.057, 6.27, 21.07], [7.019, 6.39, 17.234], [4.232, 5.874, 14.342], [4.759, 4.685, 18.612], [6.934, 9.857, 14.76], [8.793, 4.528, 22.836], [3.589, 9.768, 20.874], [1.056, 2.771, 21.069], [5.388, 10.17, 18.008], [2.842, 1.017, 19.113], [7.684, 4.467, 19.275], [2.276, 4.548, 19.166], [3.51, 9.633, 18.638], [7.525, 1.131, 10.624], [10.088, 9.77, 22.466], [3.605, 6.315, 18.79], [0.738, 8.018, 22.886], [0.732, 1.023, 22.888], [4.838, 2.771, 22.465], [7.778, 7.975, 19.191], [0.736, 4.519, 22.887], [5.214, 2.393, 17.561], [3.545, 8.022, 22.829], [6.384, 8.352, 17.743], [10.087, 2.771, 22.463], [8.719, 6.058, 18.668], [8.206, 2.673, 12.742], [6.722, 1.151, 17.4], [6.312, 9.769, 21.067], [8.835, 6.273, 20.878], [-0.047, 5.106, 14.236], [9.896, 7.508, 17.589], [0.51, 10.399, 16.92], [2.182, 5.584, 12.778], [3.579, 9.773, 11.599], [4.849, 4.339, 16.063], [10.19, 4.527, 18.775], [7.001, 4.718, 15.121], [8.724, 2.945, 14.855], [1.482, 5.956, 16.48], [7.054, 1.236, 15.317], [9.695, 9.728, 18.555]]}, "run_times": ["melt and quench of 2 cells with the learned potential PET-MAD, 64 runs (156 atoms): 2,173 to 4,870 s each on 4 vCPUs (AMD EPYC, Intel Xeon).", "r²SCAN relaxation, 128 runs (156 atoms): 116 to 802 s each on 16 vCPUs (AMD EPYC, Intel Xeon).", "HSE06 single point, 4 runs (156 atoms): 356 to 681 s each on 16 vCPUs (AMD EPYC, Intel Xeon)."]}